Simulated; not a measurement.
{"formula": "Li2PtTeO6", "space_group": "Pnn2", "property": "effective masses", "method": {"name": "r²SCAN without spin–orbit coupling or phonons, as the bare bands' conductivity masses, averaged over each edge's carriers at 300 K", "program": "The DFT code and BoltzTraP2 26.3.1"}, "notes": ["A carrier's mass is the harmonic mean over directions.", "The distance to the next band is the least at one k-point, among the states within 0.1 eV of the edge.", "Coordinates of k are in the reciprocal axes of the conventional cell.", "The remaining notes are on the crystal's structure and ground state.", "In our tests on compounds of Rh, Ir, Pd, Pt or Au with oxygen or a halogen, the gap in r²SCAN was typically 30 to 50% narrower than HSE06's, which may itself be too wide."], "caution": "Some of these results are doubtful; see the notes after them.", "values": {"electron_mass_mₑ": 2.3, "electron_masses_by_direction_mₑ": {"along c": 0.97, "along a": 5.0, "along b": 11}, "electron_density_of_states_mass_mₑ": 3.8, "effective_density_of_conduction_states_at_300_K_per_cm3": 1.8e+20, "conduction_bottom_at": "zone-boundary point k = (0.5, 0.5, 0.5)", "distance_to_the_next_conduction_band_eV": 0.18, "hole_mass_mₑ": 3.3, "hole_masses_by_direction_mₑ": {"along b": 1.6, "along a": 4.8, "along c": 13}, "hole_density_of_states_mass_mₑ": 4.0, "effective_density_of_valence_states_at_300_K_per_cm3": 2e+20, "valence_top_at": "zone-boundary point k = (0.5, 0.5, 0.5)", "distance_to_the_next_valence_band_eV": 0.0}, "structure": {"cell": {"a": 4.81, "b": 5.182, "c": 8.374}, "sites": [["Li", "2a", 0, 0, 0], ["Li", "2b", 0, 0.5, 0.3953], ["Pt", "2a", 0, 0, 0.6024], ["Te", "2b", 0, 0.5, 0.7885], ["O", "4c", 0.2052, 0.3348, 0.6136], ["O", "4c", 0.2116, 0.8199, 0.7758], ["O", "4c", 0.2456, 0.3311, 0.9392]], "relaxed_in": "r²SCAN", "starting_structure": "a calculated one from the Open Quantum Materials Database"}, "ground_state": {"method": "r²SCAN", "program": "dft", "energy_above_hull_meV_per_atom": 0, "magnetic_order": "none"}, "notes_on_the_results": {"on_the_method": {"known_error": "We have no test on bands as narrow as its holes', whose masses depend strongly on the functional, and whose real carriers often hop as small polarons."}}, "run_times": {"this_property": ["r²SCAN single point with band energies, 5 runs (20 atoms, 48 k-points): from 9 s (bands at 60 k-points) to 56 s (bands at 270 k-points) on 16 vCPUs, summing to 2.9 min.", "BoltzTraP2, band interpolation and Boltzmann transport (20 atoms, 6 bands, 551 irreducible k-points): 7 s on 4 vCPUs (AMD EPYC).", "Together these used 46 vCPU-minutes."]}}